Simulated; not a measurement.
{"formula": "BaSrAu2As2", "space_group": "P-3m1", "property": "orbital make-up of the electronic states", "method": {"name": "r²SCAN+rVV10, with Löwdin's projections of the states", "program": "our DFT code", "known_error": "In our tests on 61 crystals, our DFT code and VASP agreed within 0.05 eV on a centre and 1 point on a share nine times in ten, but another choice of orbitals often changes a share by 10 to 60% of itself, and typically moves a centre by 0.1 eV, or by 0.3 for an early metal's d and 0.7 for a metal's p."}, "notes": ["Our DFT code projects the states on free atoms' orbitals, made orthogonal by Löwdin's method, and our own script averages over energy, so counts and shares are approximate.", "A shell's centre is the mean energy of the middle 80% of its filled states, over all its element's atoms, and its marks are the means around their 10% and 90% points. Its count includes its share of the bonds, so a formally empty shell has one too.", "Energies are from the Fermi level, and states are counted down to −12 eV, or −17 for Ba 5p, As 4s and As 4p. A shell may have gaps between its marks, so its centre is a mean and needn't be a level. Weight in a distant band can pull a mark far out, and the centre too.", "Densities of states are of both spins, and are converged to about 5%, except beside narrow peaks and in dips. Those at the Fermi level are averaged over about 0.1 eV, so beside a steep edge they take in its tail.", "The rest of the states lies in shells that aren't named, such as most elements' outer s, or in no orbital, as between the atoms. Most metals' empty p shells aren't projected on, so their neighbours' counts and shares take in part of that weight.", "The empty d shells of Ba and Sr are projected on for the shares, and not for the counts.", "The d shells of Ba and Sr are wide enough to take in part of the neighbours' states, so their weight at the Fermi level can be too high.", "These states are calculated without spin–orbit coupling, which would split Au 5d and Ba 5p."], "structure": {"cell": {"a": 4.513, "c": 8.721}, "sites": [["Ba", "1a", 0, 0, 0], ["Sr", "1b", 0, 0, 0.5], ["Au", "2d", "1/3", "2/3", 0.2653], ["As", "2d", "1/3", "2/3", 0.7411]], "relaxed_in": "r²SCAN+rVV10", "starting_structure": "a calculated one from the Open Quantum Materials Database"}, "values": {"filled_shells": {"Ba 5p": {"electrons_per_atom": 6.0, "centre_eV": -14.1, "lower_mark_eV": -14.3, "upper_mark_eV": -13.2}, "Au 5d": {"electrons_per_atom": 9.7, "centre_eV": -5.23, "lower_mark_eV": -6.2, "upper_mark_eV": -3.8}, "As 4s": {"electrons_per_atom": 1.8, "centre_eV": -11.35, "lower_mark_eV": -12.2, "upper_mark_eV": -6.5}, "As 4p": {"electrons_per_atom": 4.4, "centre_eV": -3.19, "lower_mark_eV": -6.3, "upper_mark_eV": -1.4}}, "states_at_the_fermi_level_per_eV_per_atom": 0.033, "mean_states_per_eV_per_atom_in_ranges_from_the_fermi_level": {"−1.5 to 0 eV": 0.17, "−0.3 to 0 eV": 0.032, "0 to 0.3 eV": 0.064, "0 to 1.5 eV": 0.44}, "shares_at_the_fermi_level_percent": {"As 4p": 54, "Au 5d": 17, "Ba 5d": 7, "Sr 4d": 5, "As 4s": 3, "the rest": 14}, "states_at_the_fermi_level_per_eV_per_atom_of_its_element": {"Ba 5d": 0.014, "Sr 4d": 0.009, "Au 5d": 0.017, "As 4s": 0.003, "As 4p": 0.053}}, "ground_state": {"method": "r²SCAN+rVV10", "program": "our DFT code", "energy_above_hull_meV_per_atom": 0, "magnetic_order": "none"}, "notes_on_the_results": {"notes": ["Within 1.5 eV of the Fermi level the density of states, per eV and atom and averaged over about 0.1 eV, is highest (0.92) at the lower end of that range. Within 1.5 eV of the Fermi level it is lowest (0.019) at +0.05 eV."]}, "run_times": {"this_property": ["Our DFT code, r²SCAN+rVV10 single point with density of states, 2 runs (6 atoms, 324 k-points, 2,312-point k-mesh for the density of states): 14 to 15 s each on 16 vCPUs (AMD EPYC).", "Of these, the runs added for the analysis of the shells (methods run: r²SCAN+rVV10) used 4.0 vCPU-minutes.", "Of these, the runs added for the analysis of the Fermi level (methods run: r²SCAN+rVV10) used 3.7 vCPU-minutes.", "A calculation may also rest on runs that weren't added for it."]}}